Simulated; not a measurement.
{"formula": "CaNi4Al8", "space_group": "I4/mmm", "property": "orbital make-up of the electronic states", "method": {"name": "r²SCAN, with Löwdin's projections of the states", "program": "our DFT code", "known_error": "In our tests on 61 crystals, our DFT code and VASP agreed within 0.05 eV on a centre and 1 point on a share nine times in ten, but another choice of orbitals often changes a share by 10 to 60% of itself, and typically moves a centre by 0.1 eV, or by 0.3 for an early metal's d and 0.7 for a metal's p."}, "notes": ["Our DFT code projects the states on free atoms' orbitals, made orthogonal by Löwdin's method, and our own script averages over energy, so counts and shares are approximate.", "A shell's centre is the mean energy of the middle 80% of its filled states, over all its element's atoms, and its marks are the means around their 10% and 90% points. Its count includes its share of the bonds, so a formally empty shell has one too.", "Energies are from the Fermi level, and states are counted down to −12 eV, or −17 for Al 3p. A shell may have gaps between its marks, so its centre is a mean and needn't be a level. Weight in a distant band can pull a mark far out, and the centre too.", "Densities of states are of both spins, and are converged to about 5%, except beside narrow peaks and in dips. Those at the Fermi level are averaged over about 0.1 eV, so beside a steep edge they take in its tail.", "The rest of the states lies in shells that aren't named, such as most elements' outer s, or in no orbital, as between the atoms. Most metals' empty p shells aren't projected on, so their neighbours' counts and shares take in part of that weight.", "The empty d shell of Ca is projected on for the shares, and not for the counts.", "The d shell of Ca is wide enough to take in part of the neighbours' states, so its weight at the Fermi level can be too high."], "values": {"filled_shells": {"Ni 3d": {"electrons_per_atom": 8.9, "centre_eV": -2.31, "lower_mark_eV": -3.8, "upper_mark_eV": -1.1}, "Al 3p": {"electrons_per_atom": 2.4, "centre_eV": -3.89, "lower_mark_eV": -8.1, "upper_mark_eV": -0.8}}, "states_at_the_fermi_level_per_eV_per_atom": 0.3, "mean_states_per_eV_per_atom_in_ranges_from_the_fermi_level": {"−1.5 to 0 eV": 0.62, "−0.3 to 0 eV": 0.35, "0 to 0.3 eV": 0.28, "0 to 1.5 eV": 0.26}, "shares_at_the_fermi_level_percent": {"Al 3p": 40, "Ni 3d": 39, "Ca 3d": 7, "the rest": 14}, "states_at_the_fermi_level_per_eV_per_atom_of_its_element": {"Ca 3d": 0.28, "Ni 3d": 0.38, "Al 3p": 0.19}}, "structure": {"cell": {"a": 8.561, "c": 5.046}, "sites": [["Ca", "2a", 0, 0, 0], ["Ni", "8f", 0.25, 0.25, 0.25], ["Al", "8i", 0.3435, 0, 0], ["Al", "8j", 0.2764, 0.5, 0]], "relaxed_in": "r²SCAN", "starting_structure": "a calculated one from the Alexandria database"}, "ground_state": {"method": "r²SCAN", "program": "our DFT code", "energy_above_hull_meV_per_atom": 28, "magnetic_order": "none"}, "notes_on_the_results": {"notes": ["Within 1.5 eV of the Fermi level the density of states, per eV and atom and averaged over about 0.1 eV, is highest (1.35) at −1.40 eV. Within 1.5 eV of the Fermi level it is lowest (0.20) at +1.25 eV."]}, "run_times": {"this_property": ["Our DFT code, r²SCAN single point with density of states, 2 runs (13 atoms, 8×8×8 k-mesh, 15×15×15 k-mesh for the density of states): 23 to 25 s each on 16 vCPUs (AMD EPYC).", "Of these, the runs added for the analysis of the shells (methods run: r²SCAN) used 6.7 vCPU-minutes.", "Of these, the runs added for the analysis of the Fermi level (methods run: r²SCAN) used 6.1 vCPU-minutes.", "A calculation may also rest on runs that weren't added for it."]}}